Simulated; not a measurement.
{"formula": "Sr3Rh4Bi4", "space_group": "I-43m", "property": "orbital make-up of the electronic states", "method": {"name": "r²SCAN+rVV10, with Löwdin's projections of the states", "program": "our DFT code", "known_error": "In our tests on 61 crystals, our DFT code and VASP agreed within 0.05 eV on a centre and 1 point on a share nine times in ten, but another choice of orbitals often changes a share by 10 to 60% of itself, and typically moves a centre by 0.1 eV, or by 0.3 for an early metal's d and 0.7 for a metal's p."}, "notes": ["Our DFT code projects the states on free atoms' orbitals, made orthogonal by Löwdin's method, and our own script averages over energy, so counts and shares are approximate.", "A shell's centre is the mean energy of the middle 80% of its filled states, over all its element's atoms, and its marks are the means around their 10% and 90% points. Its count includes its share of the bonds, so a formally empty shell has one too.", "Energies are from the Fermi level, and states are counted down to −12 eV, or −17 for Bi 6s and Bi 6p. A shell may have gaps between its marks, so its centre is a mean and needn't be a level. Weight in a distant band can pull a mark far out, and the centre too.", "Densities of states are of both spins, and are converged to about 5%, except beside narrow peaks and in dips. Those at the Fermi level are averaged over about 0.1 eV, so beside a steep edge they take in its tail.", "The rest of the states lies in shells that aren't named, such as most elements' outer s, or in no orbital, as between the atoms. Most metals' empty p shells aren't projected on, so their neighbours' counts and shares take in part of that weight.", "The empty d shell of Sr is projected on for the shares, and not for the counts.", "The d shell of Sr is wide enough to take in part of the neighbours' states, so its weight at the Fermi level can be too high.", "These states are calculated without spin–orbit coupling, which would split Bi 6p.", "The remaining notes are on the crystal's structure and ground state.", "The magnetic orders were compared without spin–orbit coupling, which is strong on Rh, and can change which is lowest.", "r²SCAN+rVV10 can give a metal moments that are too large, or that the real one lacks, and can choose the wrong order."], "structure": {"cell": {"a": 8.274}, "sites": [["Sr", "6b", 0, 0.5, 0.5], ["Rh", "8c", 0.1262, 0.1262, 0.1262], ["Bi", "8c", 0.3089, 0.3089, 0.3089]], "relaxed_in": "r²SCAN+rVV10", "starting_structure": "a calculated one from the Alexandria database"}, "values": {"filled_shells": {"Rh 4d": {"electrons_per_atom": 8.5, "centre_eV": -2.49, "lower_mark_eV": -4.3, "upper_mark_eV": -0.9}, "Bi 6s": {"electrons_per_atom": 1.7, "centre_eV": -11.63, "lower_mark_eV": -12.0, "upper_mark_eV": -8.5}, "Bi 6p": {"electrons_per_atom": 3.8, "centre_eV": -3.36, "lower_mark_eV": -4.9, "upper_mark_eV": -0.8}}, "states_at_the_fermi_level_per_eV_per_atom": 0.42, "mean_states_per_eV_per_atom_in_ranges_from_the_fermi_level": {"−1.5 to 0 eV": 0.64, "−0.3 to 0 eV": 0.67, "0 to 0.3 eV": 0.44, "0 to 1.5 eV": 0.59}, "shares_at_the_fermi_level_percent": {"Rh 4d": 49, "Bi 6p": 30, "Sr 4d": 13, "Bi 6s": 2, "the rest": 5}, "states_at_the_fermi_level_per_eV_per_atom_of_its_element": {"Sr 4d": 0.21, "Rh 4d": 0.57, "Bi 6s": 0.027, "Bi 6p": 0.35}}, "ground_state": {"method": "r²SCAN+rVV10", "program": "our DFT code", "energy_above_hull_meV_per_atom": 99, "magnetic_order": "ferromagnetic"}, "notes_on_the_results": {"notes": ["Within 1.5 eV of the Fermi level the density of states, per eV and atom and averaged over about 0.1 eV, is highest (1.04) at +0.35 eV. It stays above half of that from +0.23 to +0.83 eV. Within 1.5 eV of the Fermi level it is lowest (0.31) at the upper end of that range.", "The remaining notes are on the crystal's structure and ground state.", "Spin–orbit coupling takes the ground state's density of states at the Fermi level from 0.42 to 0.57 per eV per atom."]}, "run_times": {"this_property": ["Our DFT code, r²SCAN+rVV10 single point with density of states, 2 runs (11 atoms, 6×6×6 k-mesh, 11×11×11 k-mesh for the density of states, spin-polarised): 68 to 89 s each on 16 vCPUs (Intel Xeon).", "Of these, the runs added for the analysis of the shells (methods run: r²SCAN+rVV10) used 24 vCPU-minutes.", "Of these, the runs added for the analysis of the Fermi level (methods run: r²SCAN+rVV10) used 18 vCPU-minutes.", "A calculation may also rest on runs that weren't added for it."]}}